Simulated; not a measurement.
{"formula": "Au2InGa2", "space_group": "P6_3/mmc", "property": "phonon-limited electrical resistivity", "method": {"name": "Harmonic phonons and their coupling to the electrons by linear response in r²SCAN, without spin–orbit coupling, and then the Boltzmann equation, whose result our own script scales to the converged plasma energy", "program": "dft", "known_error": "In our tests it gave 0.35 to 1.6 times the measured resistivities of 37 compounds, and typically 0.85 times."}, "notes": ["The mesh of phonons stands for a supercell 13 Å wide. The electrons' smearing of 0.4 eV, with which the phonons were calculated, can hide a weak charge-density wave. For the sums over the Fermi surface, the phonons and their coupling were interpolated onto a much denser mesh.", "The resistivity that is given without an axis is the inverse of the conductivity's mean over directions, the mean free path is a mean too, and the plasma energy a root mean square.", "Spin–orbit coupling is left out, which may matter with Au.", "In our tests on 20 superconductors, λ in r²SCAN was typically 1.5 times the value inferred from experiment."], "caution": "Some of these results are doubtful; see the notes after them.", "structure": {"cell": {"a": 4.224, "c": 13.046}, "sites": [["Au", "4f", "1/3", "2/3", 0.138], ["In", "2b", 0, 0, 0.25], ["Ga", "4f", "1/3", "2/3", 0.5626]], "relaxed_in": "r²SCAN", "starting_structure": "a calculated one from the Materials Project"}, "values": {"resistivity_300K_microohm_cm": 12, "resistivity_by_axis_300K_microohm_cm": {"a": 9.8, "c": 22}, "resistivity_rise_300K_percent_per_K": 0.35, "resistivity_77K_microohm_cm": 2.5, "resistivity_of_8nm_wire_along_best_of_three_axes_300K_microohm_cm": 22, "current_weighted_mean_free_path_300K_nm": 11, "drude_lifetime_300K_fs": 9.4, "electronic_thermal_conductivity_by_wiedemann_franz_300K_W_per_m_K": 61, "plasma_energy_eV": 6.6, "plasma_energy_by_axis_eV": {"a": 7.2, "c": 5.0}, "root_mean_square_fermi_speed_1e6_m_per_s": 1.03, "states_of_both_spins_at_fermi_level_per_eV_per_atom": 0.32, "electron_phonon_coupling_lambda": 0.46, "transport_electron_phonon_coupling": 0.43, "phonon_energy_below_which_half_of_the_transport_coupling_lies_meV": 8.0, "phonon_energy_below_which_half_of_the_resistivity_at_77K_lies_meV": 7.3}, "ground_state": {"method": "r²SCAN", "program": "dft", "energy_above_hull_meV_per_atom": 0, "magnetic_order": "none"}, "notes_on_the_results": {"notes": ["In μΩ cm, the resistivity is 1207 times the transport coupling, λ_tr, over the square of the plasma energy in eV, times 0.98 for how fully 300 K excites the phonons, and times 1.01 for the rest: the current favours the states that scatter least, and the bands change within kT of the Fermi level. The rise with temperature and the value at 77 K are by Ziman's formula, which at 77 K lay 10 to 80% above the full Boltzmann equation in our tests.", "The wire is a square one along a, the best of three directions at right angles, whose walls scatter every electron diffusely. Wires in other directions may differ: in our two tests on cubic metals, they gave up to 7% more in NiAl, and about twice as much in ReO₃.", "The mean free path isn't scaled to the converged plasma energy, and its convergence with the mesh for the Fermi surface wasn't checked. With an eighth of the points on the mesh for the Fermi surface, the resistivity comes out 1% higher, and the wire's differs by 1%. The full mesh's density of states is within 3% of the converged one. The phonons' own mesh wasn't refined. The phonons were calculated directly at none of the wavevectors that would double the primitive cell, so an instability there could be missed."]}, "run_times": {"this_property": ["r²SCAN single point, 2 runs (10 atoms): 8 s (72 k-points) and 13 s (576 k-points) on 4 vCPUs.", "r²SCAN relaxation, 2 runs (10 atoms, 4 steps): 11 s (243 k-points) and 37 s (576 k-points) on 4 vCPUs.", "r²SCAN DFPT electron–phonon coupling with its ground state, Boltzmann resistivity and Eliashberg equations (10 atoms, 243 k-points, 9-point q-mesh, 4,608-point fine k- and q-mesh): 21 min on 60 vCPUs (Intel Xeon).", "Together these used 21 vCPU-hours."]}}